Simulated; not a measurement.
{"formula": "SrCu2Se2", "space_group": "Pnma", "property": "elastic stiffness", "method": {"name": "r²SCAN, from the stresses under strains of about 1% with the atoms relaxed, at 0 K", "program": "dft", "known_error": "In our tests of r²SCAN on semiconductors and insulators without moments, the bulk modulus was typically 6% from the measured one (167 crystals), and the shear modulus 4%, mostly too high (57)."}, "notes": ["The constants are the independent ones, in Voigt's notation, with x along a and y in the plane of a and b.", "The first three moduli are a polycrystal's, as Hill's means of Reuss's and Voigt's bounds, and they give the sound speeds and the Debye temperature. The hydrostatic bulk modulus is a single crystal's, in the limit of zero pressure. The minimum conductivity is Cahill's estimate of what vibrations alone would carry in the same solid fully disordered, at high temperature, and isn't the crystal's.", "An elastically stable crystal can still have unstable vibrations.", "The remaining notes are on the crystal's structure and ground state.", "r²SCAN puts Cu's and Ag's filled d levels too high, so such a compound's gap is typically 0.6 to 1.1 eV too narrow, and can close."], "caution": "The crystal's structure or ground state is in some doubt; see the notes after the results.", "values": {"bulk_modulus_GPa": 67.1, "shear_modulus_GPa": 27.1, "young_modulus_GPa": 71.6, "poisson_ratio": 0.32, "elastically_stable": true, "elastic_constants_GPa": {"C11": 92.7, "C12": 43.0, "C13": 53.1, "C22": 121, "C23": 39.8, "C33": 122, "C44": 21.6, "C55": 31.4, "C66": 20.4}, "density_g_per_cm3": 6.06, "hydrostatic_bulk_modulus_GPa": 66.7, "bulk_modulus_bounds_GPa": [66.7, 67.5], "shear_modulus_bounds_GPa": [26.2, 28.0], "universal_anisotropy_index": 0.36, "bulk_over_shear_modulus": 2.48, "young_moduli_along_x_y_z_GPa": [63.5, 98.7, 89.0], "linear_compressibilities_along_x_y_z_per_TPa": [6.37, 4.71, 3.9], "longitudinal_sound_speed_km_per_s": 4.13, "transverse_sound_speed_km_per_s": 2.11, "mean_sound_speed_km_per_s": 2.37, "debye_temperature_K": 258, "minimum_lattice_thermal_conductivity_W_per_m_K": 0.62}, "structure": {"cell": {"a": 9.628, "b": 4.058, "c": 10.447}, "sites": [["Sr", "4c", 0.2481, 0.25, 0.187], ["Cu", "4c", 0.4329, 0.25, 0.4565], ["Cu", "4c", 0.4468, 0.25, 0.909], ["Se", "4c", 0.0206, 0.25, 0.8187], ["Se", "4c", 0.1754, 0.25, 0.472]], "relaxed_in": "r²SCAN", "starting_structure": "a calculated one from the Open Quantum Materials Database"}, "ground_state": {"method": "r²SCAN", "program": "dft", "energy_above_hull_meV_per_atom": 35, "magnetic_order": "none"}, "notes_on_the_results": {"notes": ["The remaining notes are on the crystal's structure and ground state.", "Learned potentials relaxed some other structures of this formula and put them higher, and DFT didn't calculate them, so one may still be lower."]}, "run_times": {"this_property": ["r²SCAN relaxation in a fixed cell for the elastic constants, 7 runs (20 atoms, 126 k-points): from 35 s (3 steps) to 1.8 min (5 steps) on 16 vCPUs (Intel Xeon), summing to 7.4 min.", "r²SCAN single point for the elastic constants (20 atoms, 126 k-points): 18 s on 16 vCPUs (Intel Xeon).", "Together these used 2.1 vCPU-hours."]}}